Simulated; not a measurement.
{"formula": "PbSn3Te4", "space_group": "Pm-3m", "property": "surface energy and work function", "of": {"face": "(1 0 0)", "terminations": ["Sn2Te2, with PbSnTe2 at 3.19 Å beneath it as cut", "PbSnTe2, with Sn2Te2 at 3.19 Å beneath it as cut"]}, "method": {"name": "r²SCAN+rVV10 on a slab", "program": "dft", "known_error": "In our r²SCAN tests, work functions were 0.2 eV too low on average and up to 0.7 (37 faces of 16 crystals), and five elements' mean surface energies within 21% of measurement; compounds' are untested."}, "notes": ["The surface stress is rough: in our test on one face of a metal, it went from 0.8 to 1.9 N/m with the mesh and the thickness.", "The cut breaks 7.4 Sn–Te (3.19 Å) and 2.5 Pb–Te (3.19 Å) bonds per nm², for the two new faces together.", "The slab's two sides differ, so its energy and stress are their means, and any pair of numbers is in the order of the terminations.", "The slab is bare and stoichiometric. A learned potential (PET-OMat) chose its cut and starting positions, from which r²SCAN+rVV10 relaxed it, with its middle held. A reconstruction may have been missed, and no other thickness was tried.", "The values leave out spin–orbit coupling.", "The remaining notes are on the crystal's structure and ground state.", "Without spin–orbit coupling, the gap in r²SCAN+rVV10 of a compound of Pb, Bi or Po can be far wider than the real one, as it is in PbTe and Bi₂Te₃."], "caution": "Some of these results are doubtful; see the notes after them.", "values": {"mean_surface_energy_J_per_m2": 0.34, "work_function_eV": null, "mean_tensile_surface_stress_averaged_over_directions_N_per_m": -0.1, "outer_atoms_move_out_from_slab_middle_A": [{"Sn": -0.22, "Te": {"least": -0.17, "greatest": -0.04}}, {"Pb": -0.13, "Sn": -0.23, "Te": -0.14}]}, "structure": {"cell": {"a": 6.375}, "sites": [["Pb", "1a", 0, 0, 0], ["Sn", "3c", 0, 0.5, 0.5], ["Te", "1b", 0.5, 0.5, 0.5], ["Te", "3d", 0.5, 0, 0]], "relaxed_in": "r²SCAN+rVV10", "starting_structure": "an ordered model of a disordered alloy, made by putting other elements into a structure from the Materials Project or the Crystallography Open Database and relaxing it with the learned potential PET-OMat", "slab": {"atoms": 16, "thickness_A": 12.7, "surface_cell": {"a": 6.37, "b": 6.37, "gamma": 90.0}}}, "ground_state": {"method": "r²SCAN+rVV10", "program": "dft", "energy_above_hull_meV_per_atom": 5, "magnetic_order": "none"}, "notes_on_the_results": {"notes": ["The crystal has next to no gap, but the slab has one of 0.67 eV, and its Fermi level is taken at the middle of that. So its levels are unreliable, and aren't given as values.", "The atoms of so soft a crystal can stay where the learned potential left them, with forces under the limit, so the outer atoms' moves are unsure."]}, "run_times": {"this_property": ["The learned potential PET-OMat, first guess at the structure, which DFT may not use (8 atoms): 8 s on 4 vCPUs (Intel Xeon).", "The learned potential PET-OMat, screening and relaxations of candidate slabs, 3 runs (at most 128 atoms): from 36 s (1 face) to 95 s (7 faces) on 16 vCPUs, summing to 2.9 min.", "r²SCAN+rVV10 relaxation in a fixed cell, 4 runs (cell with vacuum): from 17 s (16 atoms, 36 k-points, 4 steps) to 67 s (32 atoms, 18 k-points, 5 steps) on 16 vCPUs, summing to 3.6 min.", "r²SCAN+rVV10 single point, 4 runs (cell with vacuum): from 14 s (16 atoms, 81 k-points) to 79 s (32 atoms, 36 k-points) on 16 vCPUs (AMD EPYC), summing to 4.0 min.", "r²SCAN+rVV10 single point, 3 runs (8 atoms): from 22 s (891 k-points) to 49 s (810 k-points) on 4 vCPUs (AMD EPYC), summing to 1.8 min.", "r²SCAN+rVV10 single point with band energies, 4 runs (cell with vacuum): from 25 s (16 atoms, 81 k-points, bands at 10 k-points) to 2.0 min (32 atoms, 36 k-points, bands at 14 k-points) on 16 vCPUs, summing to 5.5 min.", "Together these used 4.4 vCPU-hours.", "These runs were for 4 cuts of its faces together."]}}